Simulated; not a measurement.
{"formula": "SrPd2P", "space_group": "Pnma", "property": "relaxed structure and formation energy", "method": {"name": "r²SCAN", "program": "dft", "known_error": "On compounds other than oxides and halides in our tests, it missed measured formation enthalpies by 0.06 eV per atom and volumes by 1.6% on average. Its competing phases and elements may have used any of our builds. Put on one zero, their energies agreed within 0.13 meV per atom in nine of ten, but about one magnetic run in fifty ended in another state."}, "notes": ["A learned potential took the relaxation's first steps, and DFT finished it. No distortion of lower symmetry was looked for, except any that an order of spins or orbitals brings, so the crystal may be unstable against one.", "The hull is built from a list of measured and predicted phases of these elements, in the same method. Most of those were relaxed by a learned potential and then loosely by DFT, which in a few left the potential's cell as it was.", "In our tests the cohesive energies of 22 transition metals missed by 0.4 eV per atom on average, and a compound carries its elements' errors in proportion.", "The states at the Fermi level are averaged over about 0.1 eV.", "The formation energy is relative to fcc Sr (ferromagnetic in r²SCAN, unlike the real metal; the moments lower that metal by about 8 meV per Sr atom), fcc Pd (ferromagnetic in r²SCAN, unlike the real metal; the moments lower that metal by about 10 meV per Pd atom) and black P (measured enthalpies usually start from red P or else from white P, which lies higher).", "Our list of phases has no other structure of this formula, so none was compared."], "structure": {"cell": {"a": 7.691, "b": 6.851, "c": 5.693}, "sites": [["Sr", "4c", 0.0224, 0.25, 0.1316], ["Pd", "8d", 0.1688, 0.0505, 0.5902], ["P", "4c", 0.3629, 0.25, 0.858]], "relaxed_in": "r²SCAN", "before_relaxation": {"source": "a guess, made by putting other elements into a known structure and scaling its cell", "space_group": "Pnma", "cell": {"a": 7.565, "b": 6.85, "c": 5.699}, "sites": [["Sr", "4c", 0.0245, 0.25, 0.1371], ["Pd", "8d", 0.1693, 0.0525, 0.5894], ["P", "4c", 0.3691, 0.25, 0.8545]]}}, "values": {"formation_energy_eV_per_atom": -0.836, "energy_above_hull_meV_per_atom": 121, "cohesive_energy_eV_per_atom": 4.18, "band_gap_eV": 0.0, "states_at_fermi_level_per_eV_per_atom": 0.44, "unenhanced_sommerfeld_coefficient_mJ_per_K2_per_mol_of_atoms": 1.04, "density_g_per_cm3": 7.34, "volume_Å3_per_atom": 18.75, "magnetic_order": "none", "dimensions_of_bonding": 3, "is_polar": false, "nearest_neighbours_Å": {"Pd–P": 2.46, "Sr–Pd": 2.98}, "neighbours": {"Sr": "10 Pd at 2.98 to 3.55 Å, 3 P (2 at 3.05 and 1 at 3.15 Å) and 2 Sr at 3.76 Å [2 more P at 3.76 Å]", "Pd": "3 P (1 at 2.46, 1 at 2.53 and 1 at 2.74 Å), 4 Pd (1 at 2.73, 1 at 2.88 and 2 at 3.18 Å) and 5 Sr at 2.98 to 3.55 Å", "P": "6 Pd (2 at 2.46, 2 at 2.53 and 2 at 2.74 Å) and 3 Sr (2 at 3.05 and 1 at 3.15 Å)"}, "lowest_mixture_of_other_formulas": [{"formula": "SrPd3P", "space_group": "I4_1md", "share_of_atoms": 0.625, "formation_energy_eV_per_atom": -0.86, "structure_is_from": "OQMD"}, {"formula": "SrPdP", "space_group": "P6_3/mmc", "share_of_atoms": 0.375, "formation_energy_eV_per_atom": -1.117, "structure_is_by_analogy": true}], "energy_above_that_mixture_meV_per_atom": 121}, "notes_on_the_results": {"notes": ["Through its 3 P, Sr shares edges with 2 Pd, and corners with 6 Sr (Sr–P–Sr 82 to 145°) and 14 Pd. Through its 3 P, Pd shares edges with 1 Sr and 2 Pd, and corners with 7 Sr and 11 Pd (Pd–P–Pd 79 to 147°).", "No lower state came from starting with parallel spins."]}, "run_times": {"relaxation_and_ground_state": ["The learned potential PET-MAD, first guess at the structure, which DFT may not use (16 atoms): 10 s on 4 vCPUs (AMD EPYC).", "r²SCAN single point, 2 runs (16 atoms): 22 s (120 k-points, light settings) and 24 s (36 k-points, spin-polarised) on 4 vCPUs (Intel Xeon).", "r²SCAN single point, 3 runs (16 atoms): from 7 s to 10 s (both of those: 120 k-points, spin-polarised, light settings) on 16 vCPUs (AMD EPYC), summing to 27 s.", "r²SCAN relaxation (16 atoms, 144 k-points, 6 steps): 20 s on 16 vCPUs (Intel Xeon).", "r²SCAN single point with band energies (16 atoms, 160 k-points, bands at 148 k-points): 15 s on 16 vCPUs (AMD EPYC).", "Together these used 20 vCPU-minutes."]}}